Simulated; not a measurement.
{"formula": "YVO4", "space_group": "I4_1/amd", "property": "surface energy and band edges", "of": {"face": "(1 0 1)", "termination": "Y, with 2 O at 0.36 Å beneath it as cut"}, "method": {"name": "r²SCAN on a slab, with HSE06 for the band edges that are marked so", "program": "dft", "known_error": "In our tests on ten faces, ionisation energies were on average 0.4 eV off in HSE06 and 0.8 in r²SCAN, and up to 1.1 and 1.7 too low (MgO), and seven faces' affinities 0.3 and 0.4 eV off on average, and up to 0.9 and 1.2; the surface energy is untested."}, "notes": ["The band edges are the crystal's own, and leave out the face's states in the gap.", "The cut breaks 17.7 Y–O (2.30 to 2.43 Å) bonds per nm², for the two new faces together.", "The slab is bare and stoichiometric. A learned potential (PET-OMat) chose its cut and starting positions, from which r²SCAN relaxed it, with its middle held. A reconstruction may have been missed.", "The remaining notes are on the crystal's structure and ground state.", "In our tests on thirteen oxides of pentavalent V, the gap in r²SCAN was from 13% narrower than the measured one to 30% wider, and more often wider."], "caution": "The crystal's structure or ground state is in some doubt; see the notes after the results.", "values": {"surface_energy_J_per_m2": 1.07, "ionisation_energy_eV": 6.02, "electron_affinity_eV": 2.68, "ionisation_energy_hse06_eV": 6.73, "electron_affinity_hse06_eV": 2.24, "gap_at_face_eV": 3.12, "filled_surface_states_above_valence_top_eV": 0.22, "tensile_surface_stress_averaged_over_directions_N_per_m": 0.0, "outer_atoms_move_out_from_slab_middle_A": {"Y": -0.36}}, "structure": {"origin_choice": 2, "cell": {"a": 7.129, "c": 6.284}, "sites": [["Y", "4a", 0, 0.75, 0.125], ["V", "4b", 0, 0.25, 0.375], ["O", "16h", 0, 0.066, 0.2014]], "relaxed_in": "r²SCAN", "starting_structure": "a measured one from the Crystallography Open Database", "slab": {"atoms": 60, "thickness_A": 23.6, "surface_cell": {"a": 5.94, "b": 5.94, "gamma": 106.2}}}, "ground_state": {"method": "r²SCAN", "program": "dft", "energy_above_hull_meV_per_atom": 0, "magnetic_order": "none"}, "notes_on_the_results": {"notes": ["The remaining notes are on the crystal's structure and ground state.", "Only estimates put some other structures of this formula higher, so one may still be lower. They rest on stored DFT results in the DFT code's r²SCAN and the DFT code's r²SCAN+rVV10, shifted by a fit to the scale of the DFT code's r²SCAN. Only the shift depends on structures that a learned potential relaxed."]}, "run_times": {"this_property": ["The learned potential PET-OMat, first guess at the structure, which DFT may not use (12 atoms): 12 s on 4 vCPUs (Intel Xeon).", "The learned potential PET-OMat, screening and relaxations of candidate slabs, 3 runs (at most 128 atoms): from 72 s (1 face) to 9.0 min (13 faces) on 16 vCPUs (Intel Xeon), summing to 11 min.", "r²SCAN relaxation in a fixed cell, 6 runs (9 k-points, cell with vacuum): from 28 s (36 atoms, 5 steps) to 86 s (36 atoms, 8 steps) on 16 vCPUs, summing to 5.3 min.", "r²SCAN single point, 7 runs: from 8 s (12 atoms, 84 k-points) to 53 s (36 atoms, 12 k-points, cell with vacuum) on 4 vCPUs, summing to 2.6 min.", "r²SCAN single point, 5 runs (cell with vacuum): from 11 s (36 atoms, 16 k-points) to 60 s (60 atoms, 16 k-points) on 16 vCPUs (AMD EPYC), summing to 2.8 min.", "r²SCAN single point with band energies, 3 runs (cell with vacuum): from 51 s (48 atoms, 16 k-points, bands at 38 k-points) to 2.0 min (60 atoms, 16 k-points, bands at 24 k-points) on 16 vCPUs, summing to 4.0 min.", "r²SCAN single point with band energies, 2 runs (12 atoms, bands at 1 k-point): 5 s (32 k-points) and 6 s (45 k-points) on 4 vCPUs.", "HSE06 single point with band energies (12 atoms, 32 k-points, bands at 1 k-point): 14 s on 16 vCPUs (AMD EPYC).", "HSE06 single point, 3 runs (36 atoms, cell with vacuum): from 4.3 min (4 k-points) to 11 min (9 k-points) on 16 vCPUs, summing to 20 min.", "Together these used 12 vCPU-hours.", "These runs were for 3 cuts of its faces together."]}}